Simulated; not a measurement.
{"material": "amorphous Si₈₂Y₁₁P₇ oxide", "family": "silicate glasses and oxynitrides", "design": {"base": "Si", "second": "P", "second_percent": 7, "third": "Y", "third_percent": 11, "fourth": null, "fourth_percent": 0, "nitrogen": 0}, "nominal_atomic_percent": {"O": 66.44, "P": 2.35, "Si": 27.52, "Y": 3.69}, "method": "One cell of this glass, which learned potentials quenched from the melt and DFT then relaxed. One cell's values scatter about the glass's. Springs kept the hot anions from pairing. So fast a quench leaves more disorder than a real glass has, and the composition may really crystallise or unmix. VASP then calculated the cells in r²SCAN+rVV10 at one k-point, without spin. A cell counts as relaxed if no force is over 0.15 eV/Å. A learned potential proposes how the ions follow a strain or a field, and directions in which it slides are pinned. That can leave one cell's modulus a fifth too high. The moduli are Voigt's averages, an upper bound. Neighbours are counted within 1.32 times the cation's usual distance to its three nearest anions, and their means are over the cations. The mean bond length averages each kind of bond's median. The formation energy is from the elements' crystals and molecules, whose runs had their own cutoff and k-meshes, with no correction. The electrons' responses are plain r²SCAN's. The spectrum is of independent electrons on a finer mesh, with the empty bands raised by HSE06's shift. Tauc's line is fitted where α is 30,000 to 200,000 per cm, and no gap is given where it ends well below the cells' lowest transitions. The index is at 633 nm, from ε∞ in a finite field, with that spectrum's dispersion.", "check_against_measurements": {"summary": "Against measurements on dense films and bulk glasses of oxides and oxynitrides, this method's mean error, and its root-mean-square error in a change, were: density 1% low and 5% (45 cases); Young's modulus 18% low and 21% (29 cases); index 1% high and 3% (34 cases); dielectric constant κ 3% low and 37% (76 cases); Tauc gap 13% low and 23% (31 cases, and 1 with no value). Over amorphous materials of all sorts, they were 1% high and 2% for 50 bond lengths, and 1% high and 13% for 53 coordination numbers. No formation energy or thermal conductivity was compared.", "properties": {"density": {"bar": "met", "least_change_taken_as_resolved": "12%"}, "Young's modulus": {"bar": "missed, with an error in a change of 21% (23% among films), against a bar of 11% and 64% for predicting no change", "least_change_taken_as_resolved": "26%"}, "refractive index": {"bar": "missed, with an error in a change of 4.1% among films, against a bar of 3.5% and 19% for predicting no change", "least_change_taken_as_resolved": "7%"}, "dielectric constant κ": {"bar": "missed, with an error in a change of 37% (45% among films), against a bar of 15% and 90% for predicting no change", "least_change_taken_as_resolved": "57%"}, "Tauc gap": {"bar": "missed, with an error in a change of 23%, against a bar of 9% and 39% for predicting no change", "least_change_taken_as_resolved": "26%"}, "mean bond length": {"bar": "missed, with an error in a change of 2.7% among films, against a bar of 2% and 22% for predicting no change", "least_change_taken_as_resolved": "4%"}, "mean coordination number": {"bar": "missed, with an error in a change of 13% (15% among films), against a bar of 10% and 69% for predicting no change", "least_change_taken_as_resolved": "17%"}}}, "atoms_in_the_cell": {"O": 66, "P": 3, "Si": 27, "Y": 3}, "density_g_per_cm3": 2.44, "youngs_modulus_gpa": 64.585, "mean_coordination": 4.121, "mean_bond_length_angstrom": 1.683, "formation_energy_ev_per_atom": -2.98, "bulk_modulus_gpa": 35.349, "shear_modulus_gpa": 27.012, "failures": [], "structure_from_the_learned_potential": {"cubic_cell_side_angstrom": 11.426, "positions_angstrom": {"O": [[4.155, 8.596, 1.004], [6.162, 7.893, 11.071], [2.754, 0.405, 10.447], [1.616, 6.316, 3.136], [7.882, 2.842, 7.331], [6.876, 7.079, 4.841], [5.505, 0.489, 4.2], [2.881, 0.324, 4.542], [9.156, 0.443, 7.106], [10.219, 9.683, 5.725], [4.822, 2.141, 8.564], [10.988, 5.032, 4.097], [2.159, 2.36, 8.766], [10.018, 2.601, 2.205], [5.697, 9.049, 7.946], [6.189, 8.661, 2.791], [0.345, 0.507, 9.389], [3.878, 4.342, 9.477], [4.614, 0.824, 1.25], [3.993, 9.958, 3.111], [7.233, 6.998, 7.447], [3.513, 5.212, 4.797], [9.305, 2.831, 11.208], [1.362, 10.58, 6.321], [4.258, 11.302, 7.808], [10.488, 6.68, 2.052], [5.645, 0.099, 9.945], [11.16, 4.261, 0.65], [10.488, 10.078, 10.776], [1.376, 9.371, 1.71], [9.277, 7.237, 5.872], [3.101, 8.996, 7.721], [10.43, 10.344, 1.95], [7.043, 2.589, 4.89], [4.574, 9.908, 5.654], [1.13, 0.378, 1.743], [4.502, 5.998, 0.059], [7.959, 8.542, 9.458], [4.098, 7.167, 3.198], [8.34, 1.314, 9.446], [7.832, 6.662, 2.444], [1.404, 9.506, 9.758], [6.002, 2.584, 2.533], [0.56, 1.461, 5.084], [3.307, 3.704, 6.945], [11.176, 7.765, 4.311], [6.801, 2.094, 0.12], [0.585, 10.534, 3.838], [8.855, 4.655, 1.363], [1.072, 2.34, 11.116], [8.125, 9.516, 7.141], [2.516, 7.609, 5.248], [4.589, 3.387, 0.429], [8.667, 6.859, 11.414], [10.637, 9.869, 8.202], [8.796, 0.385, 0.466], [1.325, 7.369, 8.3], [3.541, 7.952, 10.036], [5.701, 4.339, 6.323], [8.303, 9.302, 0.585], [1.608, 3.224, 2.208], [4.424, 2.801, 4.675], [8.116, 4.935, 5.889], [6.56, 0.641, 7.645], [8.628, 8.751, 3.786], [2.278, 4.666, 0.084]], "P": [[0.56, 10.502, 2.278], [5.318, 0.663, 8.636], [9.856, 3.525, 1.038]], "Si": [[8.213, 1.598, 11.023], [2.319, 8.349, 9.039], [1.278, 3.566, 0.704], [5.735, 2.094, 4.033], [7.166, 3.646, 6.111], [0.042, 10.361, 9.531], [9.039, 6.277, 1.454], [1.618, 1.375, 9.942], [9.537, 10.296, 7.09], [4.22, 4.06, 5.665], [9.772, 8.389, 4.85], [4.426, 9.772, 7.252], [3.51, 3.152, 8.443], [4.586, 7.572, 11.204], [8.028, 1.332, 7.875], [2.9, 6.569, 4.13], [9.517, 10.386, 0.585], [7.346, 7.793, 3.465], [4.594, 8.546, 2.587], [0.01, 6.375, 3.381], [7.837, 6.508, 6.03], [3.834, 4.575, 11.091], [5.45, 2.149, 1.052], [7.218, 8.518, 8.027], [7.754, 8.148, 11.006], [1.326, 0.074, 5.032], [4.244, 10.926, 4.422]], "Y": [[1.067, 8.49, 6.411], [0.177, 2.999, 3.709], [3.056, 10.891, 0.85]]}}, "structure_relaxed_by_dft": {"cubic_cell_side_angstrom": 11.395, "positions_angstrom": {"O": [[4.174, 8.584, 0.992], [6.156, 7.833, 11.01], [2.753, 0.422, 10.371], [1.609, 6.294, 3.099], [7.84, 2.869, 7.366], [6.891, 7.063, 4.813], [5.514, 0.485, 4.198], [2.888, 0.354, 4.57], [9.126, 0.487, 7.08], [10.191, 9.726, 5.663], [4.762, 2.122, 8.573], [10.899, 5.081, 4.063], [2.098, 2.399, 8.755], [9.975, 2.614, 2.242], [5.681, 9.031, 7.916], [6.159, 8.671, 2.798], [0.31, 0.505, 9.373], [3.851, 4.344, 9.475], [4.597, 0.806, 1.273], [3.956, 9.954, 3.092], [7.257, 6.999, 7.426], [3.496, 5.188, 4.767], [9.278, 2.804, 11.211], [1.363, 10.517, 6.299], [4.229, 11.27, 7.761], [10.465, 6.692, 1.988], [5.587, 0.06, 9.915], [11.119, 4.24, 0.661], [10.448, 10.003, 10.738], [1.42, 9.262, 1.698], [9.293, 7.27, 5.832], [3.089, 8.948, 7.699], [10.446, 10.233, 1.947], [7.05, 2.587, 4.91], [4.559, 9.858, 5.616], [1.153, 0.296, 1.652], [4.474, 5.975, 0.104], [7.943, 8.584, 9.425], [4.077, 7.166, 3.197], [8.324, 1.27, 9.445], [7.804, 6.682, 2.385], [1.402, 9.483, 9.718], [6.008, 2.58, 2.538], [0.52, 1.421, 5.077], [3.306, 3.712, 6.937], [11.158, 7.798, 4.237], [6.781, 2.04, 0.13], [0.657, 10.482, 3.794], [8.82, 4.65, 1.353], [1.051, 2.305, 11.128], [8.1, 9.521, 7.086], [2.475, 7.56, 5.248], [4.581, 3.359, 0.437], [8.659, 6.824, 11.319], [10.6, 9.843, 8.152], [8.808, 0.358, 0.5], [1.31, 7.322, 8.289], [3.533, 7.922, 10.016], [5.701, 4.367, 6.304], [8.281, 9.243, 0.61], [1.547, 3.193, 2.264], [4.438, 2.792, 4.687], [8.137, 4.937, 5.88], [6.52, 0.664, 7.645], [8.603, 8.763, 3.742], [2.262, 4.624, 0.132]], "P": [[0.61, 10.403, 2.243], [5.267, 0.651, 8.618], [9.818, 3.517, 1.062]], "Si": [[8.206, 1.56, 11.022], [2.31, 8.307, 9.017], [1.253, 3.53, 0.748], [5.749, 2.089, 4.041], [7.164, 3.665, 6.117], [0.026, 10.319, 9.496], [9.014, 6.272, 1.407], [1.582, 1.38, 9.916], [9.51, 10.308, 7.039], [4.219, 4.063, 5.655], [9.764, 8.424, 4.791], [4.401, 9.732, 7.216], [3.471, 3.157, 8.44], [4.582, 7.538, 11.176], [7.994, 1.346, 7.879], [2.878, 6.547, 4.112], [9.507, 10.313, 0.604], [7.33, 7.794, 3.434], [4.569, 8.545, 2.585], [0.002, 6.398, 3.327], [7.863, 6.516, 6.006], [3.813, 4.553, 11.092], [5.442, 2.128, 1.068], [7.209, 8.526, 7.99], [7.743, 8.123, 10.953], [1.329, 0.056, 5.017], [4.235, 10.908, 4.407]], "Y": [[1.025, 8.439, 6.41], [0.128, 3.028, 3.788], [3.086, 10.831, 0.777]]}}, "run_times": ["melt and quench on the learned potential PET-MAD-S 1.6 (with VASP's single points, to correct its pressure), 6 runs (98 to 101 atoms): 4,653 to 5,206 s each on 4 vCPUs (Intel Xeon).", "r²SCAN+rVV10 relaxation in VASP, 6 runs (98 to 101 atoms): 259 to 800 s each on 16 vCPUs (AMD EPYC, Intel Xeon).", "r²SCAN response to a field in VASP, 4 runs (99 to 101 atoms): 1,381 to 2,161 s each on 16 vCPUs (AMD EPYC).", "r²SCAN response to a field in VASP (again, by damped steps, as the Born charges had missed their sum rule), 2 runs (101 atoms): 1,352 to 3,385 s each on 16 vCPUs (AMD EPYC, Intel Xeon).", "r²SCAN+rVV10 force constants in VASP, 4 runs (99 to 101 atoms): 438 to 777 s each on 16 vCPUs (AMD EPYC, Intel Xeon).", "r²SCAN+rVV10 elastic constants in VASP, 6 runs (98 to 101 atoms): 753 to 1,340 s each on 16 vCPUs (AMD EPYC, Intel Xeon).", "HSE06 levels in VASP, 4 runs (99 to 101 atoms): 178 to 417 s each on 16 vCPUs (AMD EPYC, Intel Xeon).", "r²SCAN optical spectrum in VASP, 4 runs (99 to 101 atoms): 385 to 2,208 s each on 16 vCPUs (AMD EPYC, Intel Xeon)."]}